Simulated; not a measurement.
{"material": "amorphous ZrSiO₄", "defect": "electrons trapped by the film itself, singly and as a closed-shell pair", "method": "These results are calculated by density functional theory, in the hybrid HSE06 unless a key names another functional. The film is modelled by 6 periodic cells, with no surface, which were chosen from 8 for a low energy, a wide gap and few dangling bonds. First the learned potential PET-MAD-S 1.6 quenched them from the melt at about 70 K/ps, with springs to keep hot anions from pairing. r²SCAN then aged each by keeping whichever of over 100 local disturbances lowered it, and r²SCAN+rVV10 relaxed it to zero stress. Plain r²SCAN then relaxed its atoms once more. Each site is one cell, with the deepest trap that was found in it at each charge. A pair can lie elsewhere than a single carrier, or switch several bonds, so U needn't be one trap's. Our plane-wave PAW DFT code relaxed each charge at fixed volume and spin, first in r²SCAN (500 eV) from distorted starts and from the neighbouring charges' structures, and then in HSE06 (450 eV) from the best of those, at Γ. Spin–orbit coupling and zero-point motion are left out. Charged cells have Kumagai and Oba's correction, and vertical levels that of Gake et al., both in our own code, with the film's dielectric constants from perturbation theory in r²SCAN, at Γ in one to three of its cells.", "known_error": "In our tests, mostly on vacancies, H and main-group guests in oxides and nitrides, a site's thermodynamic level in HSE06 moved by 0.05 eV in VASP at the same structures (root mean square), by 0.2 in a cell four times as large, and by 0.2 with 60% more starts, which moved a mean of six sites by 0.1. Most hardly moved, and a few by 1 eV or more. Those starts moved HSE06's vertical levels by 0.4 eV, and formation energies in both HSE06 and r²SCAN by 0.2, apart from two sites in Si₃N₄. Where we compared them, HSE06's gaps of such cells lay from about 1.5 eV under measured ones (SiO₂ and AlN) to about 1 over (Nb₂O₅), so whether a level near an edge is in a real film's gap isn't settled.", "check_against_measurements": "In HSE06, eleven vertical levels in amorphous oxides were 0.9 eV from measured absorption, photoemission and detrapping energies (root mean square), which misses our bar of 0.6, though an absorption also has the attraction that these leave out. The error in a change was 1.2 eV, against 2.1 for predicting none. HSE06's thermodynamic levels in two silicate glasses failed against redox potentials in melts: under 80% of pairs were in order, and changes were worse than predicting none. A melt compensates each charge and these cells don't, and the errors follow the defect's charge, by about 1 eV for each unit.", "definitions": "A level is the Fermi level at which two relaxed charges are equal in energy, whatever barrier lies between them. A vertical level keeps the atoms of its first charge, and has no attraction between electron and hole. Each method's edges are its own highest filled and lowest empty levels of the same cell with nothing added. They can be tail states, and they and the film's own traps can lie on the miscoordinated atoms that a fast quench leaves. U is the level at which a charge gains an electron less that at which it loses one. A carrier counts as spread if under about half of it lies in a sphere of 15 atoms' volume. So small a cell can't hold a shallow, hydrogen-like state. A state with no unpaired electron is spin-restricted. Each method has its own state of each charge, which is the lowest that it found, except that one with a spread carrier has to be 0.7 eV lower to count. Charges that weren't tried can be lower, as the film itself can trap further carriers. A bond is any contact within 0.45 Å of the covalent radii's sum that no third atom bridges at over 80°. An atom's spin or share is that in its Voronoi cell.", "charges_tried": ["0", "−1", "−2"], "site": "1 of 6", "the_host_cells_atoms_by_number_of_bonds_in_r2scan": {"O": {"2": 33, "3": 36, "4": 3}, "Si": {"4": 18}, "Zr": {"5": 2, "6": 8, "7": 8}}, "structure_before_relaxing_made_from_the_r2scan_host": {"lattice_angstrom": [[11.084, 0.265, -0.068], [0.266, 10.973, -0.042], [-0.077, -0.032, 11.637]], "positions_angstrom": {"O1": [9.82, 7.13, 3.69], "O2": [6.81, 10.39, -0.11], "O3": [0.65, 6.3, 7.88], "O4": [3.04, 5.74, 3.39], "O5": [5.1, 5.88, 1.93], "O6": [3.77, 9.4, 2.96], "O7": [9.84, 10.8, 1.28], "O8": [6.15, 8.23, 4.03], "O9": [10.54, 1.87, 10.4], "O10": [9.14, 4.56, 3.2], "O11": [3.61, 0.54, 6.44], "O12": [2.41, 5.33, 5.92], "O13": [9.44, 2.36, 5.81], "O14": [3.63, 9.75, 8.67], "O15": [0.62, 1.64, 1.38], "O16": [1.26, 1.11, 7.42], "O17": [5.19, 9.36, 6.3], "O18": [3.4, 1.99, 8.78], "O19": [8.19, 1.02, 10.53], "O20": [6.31, 7.93, 1.06], "O21": [9.7, 0.48, 8.25], "O22": [0.41, 2.14, 4.1], "O23": [9.75, 4.09, 0.67], "O24": [5.47, 8.5, 10.26], "O25": [9.22, 1.44, 3.34], "O26": [6.6, 11.03, 8.93], "O27": [5.15, 2.72, 3.49], "O28": [2.81, 7.47, 1.52], "O29": [5.91, 5.91, 10.99], "O30": [4.7, 3.52, 0.77], "O31": [2.58, 11.62, 3.25], "O32": [2.23, 10.15, 1.15], "O33": [3.21, 5.61, 11.14], "O34": [-0.2, 10.83, 5.17], "O35": [10.44, 7.26, 10.0], "O36": [5.66, 1.77, 10.92], "O37": [8.77, 8.61, 8.5], "O38": [7.02, 0.33, 2.56], "O39": [8.23, 7.01, 6.43], "O40": [6.8, 1.05, 5.56], "O41": [7.72, 5.67, 1.35], "O42": [0.64, 8.27, 0.5], "O43": [2.64, 7.86, 10.18], "O44": [11.5, 5.07, 9.98], "O45": [0.98, 8.96, 3.02], "O46": [5.12, 11.03, 4.19], "O47": [3.79, 7.74, 5.06], "O48": [10.28, 8.83, 6.35], "O49": [7.5, 3.05, 1.66], "O50": [4.28, 0.6, 1.42], "O51": [0.59, 4.91, 3.74], "O52": [8.47, 2.7, 8.61], "O53": [1.67, 10.47, 10.31], "O54": [1.19, 5.09, 0.95], "O55": [7.66, 9.38, 6.22], "O56": [7.71, 4.5, 6.45], "O57": [4.53, 4.56, 9.02], "O58": [5.95, 7.52, 7.99], "O59": [5.62, 3.04, 6.74], "O60": [8.12, 8.2, 10.94], "O61": [3.11, 2.89, 6.31], "O62": [2.38, 3.17, 2.58], "O63": [5.27, 5.6, 5.72], "O64": [3.52, 6.6, 7.83], "O65": [8.94, 9.84, 3.62], "O66": [9.41, 5.48, 8.22], "O67": [10.05, 5.34, 5.6], "O68": [1.21, 8.91, 8.28], "O69": [1.12, 7.1, 4.92], "O70": [1.86, 9.39, 5.95], "O71": [2.33, 3.05, 11.3], "O72": [10.15, 9.88, 10.37], "Si73": [9.38, 8.56, 10.0], "Si74": [1.81, 5.68, 4.46], "Si75": [3.42, 10.78, 2.12], "Si76": [9.24, 1.53, 9.41], "Si77": [8.89, 5.51, 6.68], "Si78": [2.78, 1.64, 7.34], "Si79": [8.79, 8.51, 6.91], "Si80": [10.12, 5.56, 3.99], "Si81": [6.32, 6.26, 0.89], "Si82": [6.64, 0.58, 10.47], "Si83": [10.74, 6.03, 8.91], "Si84": [1.71, 8.65, 1.64], "Si85": [10.19, 1.62, 4.61], "Si86": [8.52, 4.29, 1.71], "Si87": [2.29, 9.29, 9.44], "Si88": [1.38, 1.95, 2.82], "Si89": [8.92, 11.12, 2.53], "Si90": [6.65, 8.75, 11.36], "Zr91": [0.4, 3.31, -0.05], "Zr92": [5.95, 7.39, 5.97], "Zr93": [6.93, 10.21, 4.43], "Zr94": [1.34, 6.52, 11.27], "Zr95": [3.6, 9.84, 5.12], "Zr96": [5.77, 2.05, 1.76], "Zr97": [4.45, 6.58, 9.76], "Zr98": [10.69, 8.82, 4.27], "Zr99": [4.88, 1.88, 5.24], "Zr100": [4.35, 7.42, 3.09], "Zr101": [1.96, 7.36, 6.81], "Zr102": [3.2, 4.63, 1.51], "Zr103": [4.08, 3.05, 10.37], "Zr104": [0.37, 10.51, 7.14], "Zr105": [11.0, 0.06, 11.61], "Zr106": [4.13, 4.61, 6.97], "Zr107": [7.69, 2.56, 6.78], "Zr108": [5.52, 9.49, 8.31]}}, "gap_in_hse06_ev": 5.65, "gap_in_r2scan_ev": 4.43, "levels": [{"charges": "0/−1", "above_valence_edge_in_hse06_ev": 5.14, "below_conduction_edge_in_hse06_ev": 0.51, "above_valence_edge_in_r2scan_ev": 4.23}, {"charges": "−1/−2", "above_valence_edge_in_hse06_ev": 5.14, "below_conduction_edge_in_hse06_ev": 0.51, "above_valence_edge_in_r2scan_ev": 4.3}, {"charges": "0/−2", "above_valence_edge_in_hse06_ev": 5.14, "below_conduction_edge_in_hse06_ev": 0.51, "above_valence_edge_in_r2scan_ev": 4.26}], "vertical_levels": [{"from_charge": "−1", "to_charge": "0", "above_valence_edge_in_hse06_ev": 3.71, "below_conduction_edge_in_hse06_ev": 1.95}, {"from_charge": "−2", "to_charge": "−1", "above_valence_edge_in_hse06_ev": 4.06, "below_conduction_edge_in_hse06_ev": 1.59}], "u_by_charge_in_hse06_ev": {"−1": 0.0}, "gained_by_the_glass_itself_in_r2scan_ev": 0.02, "states_in_hse06": [{"charge": "0", "unpaired_electrons": 0, "lowest_of_the_charges_tried_at_fermi_levels": "below 5.14 eV", "unpaired_electrons_tried_in_either_method": [0], "starts": {"HSE06": 1, "r²SCAN": 5}, "largest_force_ev_per_angstrom": 0.011}, {"charge": "−1", "unpaired_electrons": 1, "carriers": "bound", "correction_included_in_hse06_ev": 0.13, "atoms_with_most_spin": [{"atom": "Zr100", "spin": 0.51, "bonds": "O at 2.07, O at 2.10, O at 2.11, O at 2.23, O at 2.25, O at 2.42, O at 2.85 Å"}, {"atom": "Zr92", "spin": 0.19, "bonds": "O at 1.93, O at 2.10, O at 2.12, O at 2.15, O at 2.21, O at 2.45 Å"}], "other_minima": [{"uncorrected_energy_over_this_in_hse06_ev": 0.09, "unpaired_electrons": 1}, {"uncorrected_energy_over_this_in_hse06_ev": 0.24, "unpaired_electrons": 1}], "unpaired_electrons_tried_in_either_method": [1], "starts": {"HSE06": 7, "r²SCAN": 13}, "largest_force_ev_per_angstrom": 0.022, "relaxed_positions_of_atoms_that_moved_over_0.15_angstrom": {"O6": [3.67, 9.35, 3.11], "O17": [5.41, 9.4, 6.28], "O18": [3.33, 2.48, 8.52], "O28": [2.75, 7.31, 1.51], "O33": [3.23, 5.46, 11.08], "O47": [3.82, 7.76, 5.3], "O55": [7.88, 9.56, 6.2], "O57": [4.73, 4.61, 9.06], "O58": [5.72, 7.46, 7.99], "O61": [3.1, 2.83, 6.03], "O63": [5.18, 5.44, 5.93], "O64": [3.34, 6.42, 7.96], "O71": [2.22, 2.89, 11.07], "Si78": [2.77, 1.72, 7.21], "Zr92": [5.82, 7.26, 5.91], "Zr100": [4.5, 7.41, 3.18], "Zr103": [4.02, 3.23, 10.41], "Zr106": [4.01, 4.46, 7.1]}}, {"charge": "−2", "unpaired_electrons": 0, "carriers": "bound", "lowest_of_the_charges_tried_at_fermi_levels": "above 5.14 eV", "correction_included_in_hse06_ev": 0.5, "trapped_pairs": [{"what": "a pair of electrons", "mainly_on": [{"atom": "Zr101", "share": 0.25, "bonds": "O at 2.04, O at 2.18, O at 2.27, O at 2.28, O at 2.30, O at 2.38, O at 2.42 Å"}, {"atom": "Zr95", "share": 0.21, "bonds": "O at 2.02, O at 2.12, O at 2.13, O at 2.14, O at 2.17, O at 2.26 Å"}, {"atom": "Zr108", "share": 0.15, "bonds": "O at 1.98, O at 2.01, O at 2.09, O at 2.13, O at 2.25, O at 2.53 Å"}]}], "unpaired_electrons_tried_in_either_method": [0], "starts": {"HSE06": 1, "r²SCAN": 19}, "largest_force_ev_per_angstrom": 0.027, "relaxed_positions_of_atoms_that_moved_over_0.15_angstrom": {"O1": [9.99, 7.26, 3.66], "O3": [0.82, 6.46, 8.54], "O4": [3.14, 5.53, 3.62], "O6": [3.81, 9.29, 3.25], "O7": [9.59, 10.74, 1.24], "O8": [6.19, 8.0, 4.16], "O9": [10.38, 1.99, 10.34], "O11": [3.85, 0.42, 6.86], "O12": [2.27, 5.19, 6.11], "O14": [3.57, 10.3, 9.27], "O15": [0.46, 1.41, 1.26], "O17": [5.63, 9.37, 6.26], "O18": [3.37, 2.6, 8.5], "O19": [8.12, 1.0, 10.37], "O22": [0.42, 2.06, 3.96], "O26": [6.38, 11.09, 8.89], "O28": [2.92, 7.21, 1.77], "O30": [4.5, 3.54, 0.86], "O31": [2.55, 11.57, 3.03], "O32": [2.7, 9.74, 1.09], "O33": [3.26, 5.45, 10.98], "O35": [10.07, 7.0, 10.15], "O42": [0.89, 7.9, 0.34], "O44": [11.28, 4.84, 9.98], "O45": [0.94, 8.88, 2.77], "O46": [5.07, 10.98, 4.39], "O47": [3.84, 7.62, 5.33], "O48": [10.45, 8.71, 6.45], "O50": [4.43, 0.46, 1.6], "O52": [8.38, 2.74, 8.46], "O53": [1.37, 10.35, 10.62], "O54": [1.28, 5.15, 0.73], "O55": [8.09, 9.72, 6.22], "O56": [7.71, 4.62, 6.24], "O57": [4.87, 4.6, 9.05], "O58": [5.72, 7.57, 8.08], "O60": [7.9, 8.17, 10.92], "O61": [3.14, 2.67, 6.02], "O62": [2.02, 3.16, 2.13], "O63": [5.16, 5.48, 5.92], "O64": [3.42, 6.29, 8.0], "O66": [9.44, 5.5, 8.04], "O67": [10.09, 5.5, 5.54], "O68": [1.38, 9.12, 8.32], "O69": [1.27, 7.11, 4.97], "O70": [1.73, 9.39, 5.78], "O71": [2.23, 2.86, 10.95], "O72": [10.02, 9.67, 10.42], "Si73": [9.21, 8.39, 10.03], "Si74": [1.84, 5.61, 4.62], "Si75": [3.55, 10.57, 2.2], "Si76": [9.17, 1.63, 9.28], "Si77": [8.87, 5.63, 6.54], "Si80": [10.2, 5.68, 3.93], "Si83": [10.61, 5.94, 9.01], "Si84": [1.85, 8.41, 1.52], "Si87": [2.28, 9.45, 9.66], "Si88": [1.3, 1.81, 2.62], "Si90": [6.51, 8.83, 11.37], "Zr91": [0.5, 3.31, 0.08], "Zr92": [5.89, 7.23, 6.11], "Zr93": [6.96, 10.16, 4.61], "Zr94": [1.42, 6.4, 10.79], "Zr95": [3.69, 9.74, 5.46], "Zr97": [4.6, 6.63, 9.68], "Zr98": [10.94, 8.9, 4.3], "Zr100": [4.39, 7.34, 3.33], "Zr101": [2.11, 7.45, 6.95], "Zr102": [3.13, 4.85, 1.59], "Zr103": [4.05, 3.29, 10.44], "Zr105": [10.53, 0.21, 11.46], "Zr106": [4.03, 4.42, 7.15], "Zr107": [7.68, 2.66, 6.61], "Zr108": [5.15, 9.62, 8.28]}}]}